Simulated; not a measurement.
{"formula": "SrV13O18", "space_group": "P1", "property": "refractive index and optical absorption", "method": {"name": "r²SCAN+U by independent particles, moved to HSE06's gap, without excitons, local fields, phonons or spin–orbit coupling", "program": "dft", "known_error": "We have no test on magnets, and in our tests on 54 other crystals with direct gaps over 1.2 eV, it missed the refractive index measured below the gap by 3% on average."}, "notes": ["HSE06 can hold up moments and open a false gap in a compound that is really a metal, as many with one d electron or a mixed valence are.", "The onsets share the error of HSE06's gap. In our tests on seven magnetic oxides of Ti or V, HSE06's gap was 0.9 to 2.2 eV wider than the measured one.", "The remaining notes are on the crystal's structure and ground state.", "In our tests on oxides, the gap in r²SCAN with a U missed measured ones by 0.5 eV on average, and was about as often too wide as too narrow.", "r²SCAN+U can choose the wrong magnetic order, or give one to a crystal that really has none.", "With a U, an order of the d orbitals can distort a crystal far more than it really does."], "caution": "Some of these results are doubtful; see the notes after them.", "structure": {"cell": {"a": 7.179, "b": 7.767, "c": 7.77, "alpha": 111.02, "beta": 107.81, "gamma": 107.75}, "sites": [["Sr", "1a", 0, 0, 0], ["V", "1a", 0.0894, 0.51, 0.2054], ["V", "1a", 0.1361, 0.1824, 0.6928], ["V", "1a", 0.2543, 0.5763, 0.6575], ["V", "1a", 0.3608, 0.9481, 0.5971], ["V", "1a", 0.4103, 0.6282, 0.063], ["V", "1a", 0.45, 0.3122, 0.5231], ["V", "1a", 0.516, 0.0026, 0.0129], ["V", "1a", 0.5785, 0.6717, 0.5002], ["V", "1a", 0.6165, 0.3571, 0.9593], ["V", "1a", 0.6727, 0.0463, 0.4326], ["V", "1a", 0.7902, 0.4242, 0.3832], ["V", "1a", 0.8927, 0.7987, 0.3231], ["V", "1a", 0.9397, 0.4815, 0.8231], ["O", "1a", 0.0736, 0.6715, 0.4744], ["O", "1a", 0.1192, 0.3592, 0.9521], ["O", "1a", 0.1769, 0.0427, 0.4338], ["O", "1a", 0.2338, 0.7396, 0.9133], ["O", "1a", 0.2777, 0.433, 0.3894], ["O", "1a", 0.3294, 0.0912, 0.8521], ["O", "1a", 0.4023, 0.7843, 0.344], ["O", "1a", 0.4137, 0.4508, 0.7929], ["O", "1a", 0.5191, 0.1736, 0.2869], ["O", "1a", 0.5295, 0.8353, 0.7448], ["O", "1a", 0.6177, 0.5426, 0.2331], ["O", "1a", 0.6348, 0.2094, 0.6827], ["O", "1a", 0.6959, 0.902, 0.1775], ["O", "1a", 0.7566, 0.5627, 0.638], ["O", "1a", 0.8025, 0.2572, 0.1209], ["O", "1a", 0.8467, 0.925, 0.5754], ["O", "1a", 0.9043, 0.6285, 0.0694], ["O", "1a", 0.9547, 0.3127, 0.5569]], "relaxed_in": "r²SCAN+U (U = 1 eV on V)", "starting_structure": "a calculated one from the Materials Project"}, "values": {"refractive_index_at_long_wavelengths": 2.66, "electronic_permittivity": 7.1, "refractive_index_at_589_nm": 3.6, "refractive_index_at_589_nm_by_polarisation": {"at 31° from c": 3.16, "at 19° from a": 2.81, "at 36° from b": 4.59}, "birefringence_at_long_wavelengths": 0.332, "birefringence_at_589_nm": 1.78, "abbe_number": null, "onset_of_direct_absorption_at_1_per_μm_eV": 1.67, "onset_above_band_gap_eV": 0.15, "onset_of_direct_absorption_at_10_per_μm_eV": 1.81, "direct_absorption_at_589_nm_per_μm": 44, "efficiency_of_an_ideal_solar_cell_0.5_μm_thick_by_direct_absorption_percent": 26.7}, "ground_state": {"method": "r²SCAN+U", "program": "dft", "energy_above_hull_meV_per_atom": 3, "magnetic_order": "antiferromagnetic"}, "notes_on_the_results": {"notes": ["Every transition is moved up by 0.94 eV, which makes the least direct gap 1.57 eV, as in HSE06. The band gap in HSE06 is 1.52 eV, and without phonons nothing is absorbed between the two.", "The transition across r²SCAN+U's least direct gap is forbidden or nearly so: its Kane energy 2|p|²/m is under 0.01 eV. No transition at that point up to 3.0 eV higher has a mean Kane energy of 1 eV.", "The polarisations' onsets lie close together: their spread, from where one reaches 1 per μm to where all do, is 0.06 eV.", "Up to 9 eV, the mean ε₂, smoothed, has peaks of 12 at 2.1 eV and 3.2 at 5.2 eV.", "Light of 589 nm lies above the direct gap, so the index there is the real part of a complex one, which we haven't tested and which can change fast with the wavelength. The mean index doesn't rise from 656 nm to 486, where it is 3.67 and 1.45, so it has no Abbe number.", "Sunlight (AM1.5G) offers 28.5 mA/cm² above the band gap of 1.52 eV, of which a film 500 nm thick on a mirror, with no reflection at its front, absorbs 23.9 by direct transitions. With only the radiative loss of a perfect absorber with that gap, a film's efficiency would be 26.7%. That is as uncertain as the absorption near the edge.", "The shift exceeds the gap that it corrects, so the strength of the absorption near the edge is uncertain. Where that absorption is strong, the index is uncertain too, even at long wavelengths. In a magnet one shift for all transitions is crude, and those within an ion's own shell, which colour many such crystals, are missing.", "The remaining notes are on the crystal's structure and ground state.", "The crystal's relaxation began in space group R-3 with 32 atoms in the primitive cell, and didn't keep that symmetry."]}, "run_times": {"this_property": ["HSE06 single point with band energies (64 atoms, 8 k-points, bands at 2 k-points, spin-polarised): 29 min on 32 vCPUs (AMD EPYC).", "r²SCAN+U single point with independent-particle optics (64 atoms, 75 k-points, 301 empty bands, spin-polarised): 2.0 h on 32 vCPUs (AMD EPYC).", "r²SCAN+U single point with independent-particle optics (64 atoms, 75 k-points, 1 k-point for the optics, 217 empty bands, spin-polarised): 71 min on 16 vCPUs (AMD EPYC).", "Together these used 99 vCPU-hours."]}}